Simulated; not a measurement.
{"series": "Capture at the (+1/0) level of interstitial O, in several hosts", "what_changes": "the host", "about": "These values are gathered from the members' own records, and the series may have further members that aren't given here. A pair of members is compared in the methods that have both. The methods disagree on it if two put it in opposite orders, each by more than any stated margin, and it's otherwise too close to tell if one is within that margin. Signs are counted likewise. A percentage is null where the mean size is within the margin. Agreement between methods doesn't show that they're right.", "quantities": [{"quantity": "the level above the valence band, in eV", "methods_and_checks": ["DFT, in supercells of 120 to 224 sites, with the screened hybrid HSE06, r²SCAN with 1/ε∞ of exact exchange (DD-r²SCAN), the middle-range hybrid HISS and plain r²SCAN. Each has its own band edges and its own curves, along the line between the two charges' minima. A small v is a vacancy. HSE06's levels passed their lab check, missing 55 measured ones, mostly in Si, Ge and GaN, by 0.13 eV on average (10% of the gap), while HISS's and r²SCAN's failed it. HSE06's differences within a host missed by 0.14 eV, nearly their own mean size, its only three in oxides were about 0.4 eV too shallow, and no gate oxide or silicon nitride was checked."], "members": [{"member": "O_i in wurtzite ZnO", "note": "It's outside the gap in r²SCAN.", "HSE06": 0.66, "DD-r²SCAN": 1.04, "HISS": 1.04}, {"member": "O_i in bixbyite In₂O₃", "HSE06": 1.03, "DD-r²SCAN": 1.46, "HISS": 1.45, "r²SCAN": 0.32}, {"member": "O_i in rutile SnO₂", "note": "Its own record has further notes. It's outside the gap in r²SCAN.", "HSE06": 0.92, "DD-r²SCAN": 1.46, "HISS": 1.54}, {"member": "O_i in crystalline InGaZnO₄, with Ga and Zn ordered in rows", "note": "It's outside the gap in r²SCAN.", "HSE06": 0.76, "DD-r²SCAN": 1.28, "HISS": 1.22}, {"member": "O_i in wurtzite GaN", "note": "Its own record has further notes."}, {"member": "O_i in β-Ga₂O₃", "HSE06": 1.46, "DD-r²SCAN": 2.12, "HISS": 1.99, "r²SCAN": 0.64}, {"member": "O_i in hexagonal La₂O₃", "note": "+1 is never the stable charge. Its own record has further notes. It's outside the gap in r²SCAN.", "HSE06": 0.52, "DD-r²SCAN": 0.93, "HISS": 0.93, "r²SCAN": -0.03}, {"member": "O_i in monoclinic ZrO₂", "note": "+1 is never the stable charge. Its own record has further notes.", "HSE06": 0.99, "DD-r²SCAN": 1.3, "HISS": 1.4, "r²SCAN": 0.32}, {"member": "O_i in wurtzite AlN", "note": "Its own record has further notes. The search for starts, in HSE06 or r²SCAN, met a state well under its own lowest O_i(+1), at this charge or another, in which the host had rearranged further or another defect had formed. That state wasn't taken as a start.", "HSE06": 1.08, "DD-r²SCAN": 1.61, "HISS": 1.54, "r²SCAN": 0.54}, {"member": "O_i in Hf₀.₅Zr₀.₅O₂ in hafnia's polar orthorhombic form, with Hf and Zr in alternate (001) planes", "note": "+1 is never the stable charge. Its own record has further notes.", "HSE06": 0.82, "DD-r²SCAN": 1.13, "HISS": 1.26}, {"member": "O_i in bixbyite Y₂O₃", "HSE06": 0.8, "DD-r²SCAN": 1.43, "HISS": 1.26, "r²SCAN": 0.09}, {"member": "O_i in monoclinic HfO₂", "note": "Its own record has further notes.", "HSE06": 0.93, "DD-r²SCAN": 1.33, "HISS": 1.34, "r²SCAN": 0.31}, {"member": "O_i in polar orthorhombic HfO₂", "note": "+1 is never the stable charge. Its own record has further notes.", "HSE06": 0.79, "HISS": 1.23}, {"member": "O_i in rock-salt MgO", "HSE06": 0.57, "DD-r²SCAN": 1.49, "HISS": 0.95, "r²SCAN": 0.08}, {"member": "O_i in α-quartz SiO₂", "note": "Its own record has further notes.", "DD-r²SCAN": 2.71, "HISS": 1.68}, {"member": "O_i in α-Al₂O₃", "note": "Its own record has further notes.", "HSE06": 1.23, "DD-r²SCAN": 2.22, "HISS": 1.71, "r²SCAN": 0.55}]}, {"quantity": "the mean of the two charges' relaxation energies, in eV", "methods_and_checks": ["DFT, in supercells of 120 to 224 sites, with the screened hybrid HSE06, r²SCAN with 1/ε∞ of exact exchange (DD-r²SCAN), the middle-range hybrid HISS and plain r²SCAN. Each has its own band edges and its own curves, along the line between the two charges' minima. A small v is a vacancy. These missed their lab check: 20 in HSE06, mostly in GaN, were too large by 0.17 eV on average (53% of their mean), as an offset and not a factor, though changes within a host were good to 28%."], "members": [{"member": "O_i in wurtzite ZnO", "note": "HSE06's and r²SCAN's rest on an extended curve.", "DD-r²SCAN": 1.21, "HISS": 1.34}, {"member": "O_i in bixbyite In₂O₃", "note": "HSE06's and r²SCAN's rest on an extended curve.", "HSE06": 1.36, "HISS": 1.55, "r²SCAN": 0.94}, {"member": "O_i in rutile SnO₂", "note": "Its own record has further notes. r²SCAN's rests on an extended curve.", "HSE06": 1.51, "DD-r²SCAN": 1.64, "HISS": 1.75, "r²SCAN": 1.33}, {"member": "O_i in crystalline InGaZnO₄, with Ga and Zn ordered in rows", "note": "HSE06's, DD-r²SCAN's and r²SCAN's rest on an extended curve.", "HSE06": 1.35, "DD-r²SCAN": 1.46, "HISS": 1.54}, {"member": "O_i in wurtzite GaN", "note": "Its own record has further notes. r²SCAN's rests on an extended curve."}, {"member": "O_i in β-Ga₂O₃", "note": "r²SCAN's rests on an extended curve.", "HSE06": 1.61, "DD-r²SCAN": 1.72, "HISS": 1.79, "r²SCAN": 1.36}, {"member": "O_i in hexagonal La₂O₃", "note": "+1 is never the stable charge. Its own record has further notes. HSE06's, DD-r²SCAN's and r²SCAN's rest on an extended curve.", "DD-r²SCAN": 1.24, "HISS": 1.33}, {"member": "O_i in monoclinic ZrO₂", "note": "+1 is never the stable charge. Its own record has further notes. HSE06's, DD-r²SCAN's and r²SCAN's rest on an extended curve.", "HSE06": 1.52, "DD-r²SCAN": 1.59, "HISS": 1.75, "r²SCAN": 1.29}, {"member": "O_i in wurtzite AlN", "note": "Its own record has further notes. HSE06's and r²SCAN's rest on an extended curve.", "HSE06": 1.39, "HISS": 1.53, "r²SCAN": 1.22}, {"member": "O_i in Hf₀.₅Zr₀.₅O₂ in hafnia's polar orthorhombic form, with Hf and Zr in alternate (001) planes", "note": "+1 is never the stable charge. Its own record has further notes. r²SCAN's rests on an extended curve.", "HSE06": 1.19, "DD-r²SCAN": 1.24, "r²SCAN": 0.87}, {"member": "O_i in bixbyite Y₂O₃", "note": "HSE06's, DD-r²SCAN's, HISS's and r²SCAN's rest on an extended curve.", "HSE06": 1.45, "DD-r²SCAN": 1.61, "HISS": 1.7}, {"member": "O_i in monoclinic HfO₂", "note": "Its own record has further notes. HSE06's, DD-r²SCAN's and r²SCAN's rest on an extended curve.", "HSE06": 1.53, "DD-r²SCAN": 1.63, "HISS": 1.75, "r²SCAN": 1.3}, {"member": "O_i in polar orthorhombic HfO₂", "note": "+1 is never the stable charge. Its own record has further notes. r²SCAN's rests on an extended curve.", "HSE06": 1.21, "DD-r²SCAN": 1.27, "HISS": 1.44, "r²SCAN": 0.91}, {"member": "O_i in rock-salt MgO", "note": "HSE06's and r²SCAN's rest on an extended curve.", "HSE06": 1.26, "r²SCAN": 0.85}, {"member": "O_i in α-quartz SiO₂", "note": "Its own record has further notes. HSE06's and r²SCAN's rest on an extended curve.", "HSE06": 1.78, "DD-r²SCAN": 1.99, "HISS": 1.93}, {"member": "O_i in α-Al₂O₃", "note": "Its own record has further notes. r²SCAN's rests on an extended curve.", "HSE06": 1.64, "DD-r²SCAN": 1.84, "HISS": 1.85}]}, {"quantity": "the classical barrier to capturing an electron, in eV, where the level is in the gap and the curves give one under 2.5", "methods_and_checks": ["DFT, in supercells of 120 to 224 sites, with the screened hybrid HSE06, r²SCAN with 1/ε∞ of exact exchange (DD-r²SCAN), the middle-range hybrid HISS and plain r²SCAN. Each has its own band edges and its own curves, along the line between the two charges' minima. A small v is a vacancy. These missed their lab check: half of 16 in HSE06 were 0.12 to 2.3 eV where the measured activation energy is under 0.09, so a high one doesn't show that the real capture is slow."], "members": [{"member": "O_i in wurtzite ZnO", "HSE06": 0.05}, {"member": "O_i in bixbyite In₂O₃", "HSE06": 0.0, "DD-r²SCAN": 0.03, "HISS": 0.02}, {"member": "O_i in rutile SnO₂", "note": "Its own record has further notes.", "DD-r²SCAN": 0.09}, {"member": "O_i in crystalline InGaZnO₄, with Ga and Zn ordered in rows", "HSE06": 0.09}, {"member": "O_i in wurtzite GaN", "note": "Its own record has further notes. HSE06's is not found, as the level stops moving."}, {"member": "O_i in β-Ga₂O₃"}, {"member": "O_i in hexagonal La₂O₃", "note": "+1 is never the stable charge. Its own record has further notes. HSE06's is over 2.5. HISS's rests on an extended curve."}, {"member": "O_i in monoclinic ZrO₂", "note": "+1 is never the stable charge. Its own record has further notes. HSE06's is over 2.5."}, {"member": "O_i in wurtzite AlN", "note": "Its own record has further notes. HSE06's is not found, as the level stops moving."}, {"member": "O_i in Hf₀.₅Zr₀.₅O₂ in hafnia's polar orthorhombic form, with Hf and Zr in alternate (001) planes", "note": "+1 is never the stable charge. Its own record has further notes. r²SCAN's rests on an extended curve."}, {"member": "O_i in bixbyite Y₂O₃", "note": "HSE06's is over 2.5."}, {"member": "O_i in monoclinic HfO₂", "note": "Its own record has further notes. HSE06's is over 2.5."}, {"member": "O_i in polar orthorhombic HfO₂", "note": "+1 is never the stable charge. Its own record has further notes. HSE06's is over 2.5."}, {"member": "O_i in rock-salt MgO", "note": "HSE06's is over 2.5."}, {"member": "O_i in α-quartz SiO₂", "note": "Its own record has further notes. HSE06's is over 2.5."}, {"member": "O_i in α-Al₂O₃", "note": "Its own record has further notes. HSE06's is not found, as the level stops moving."}]}, {"quantity": "the classical barrier to capturing a hole, in eV, where the level is in the gap and the curves give one under 2.5", "methods_and_checks": ["DFT, in supercells of 120 to 224 sites, with the screened hybrid HSE06, r²SCAN with 1/ε∞ of exact exchange (DD-r²SCAN), the middle-range hybrid HISS and plain r²SCAN. Each has its own band edges and its own curves, along the line between the two charges' minima. A small v is a vacancy. These missed their lab check: half of 16 in HSE06 were 0.12 to 2.3 eV where the measured activation energy is under 0.09, so a high one doesn't show that the real capture is slow."], "members": [{"member": "O_i in wurtzite ZnO", "note": "HSE06's rests on an extended curve.", "HSE06": 0.04, "DD-r²SCAN": 0.0}, {"member": "O_i in bixbyite In₂O₃", "note": "HSE06's, DD-r²SCAN's and r²SCAN's rest on an extended curve.", "DD-r²SCAN": 0.02, "HISS": 0.0}, {"member": "O_i in rutile SnO₂", "note": "Its own record has further notes. HSE06's and DD-r²SCAN's rest on an extended curve.", "HSE06": 0.06, "DD-r²SCAN": 0.0, "HISS": 0.0}, {"member": "O_i in crystalline InGaZnO₄, with Ga and Zn ordered in rows", "note": "HSE06's and DD-r²SCAN's rest on an extended curve.", "HSE06": 0.05, "DD-r²SCAN": 0.0}, {"member": "O_i in wurtzite GaN", "note": "Its own record has further notes. DD-r²SCAN's, HISS's and r²SCAN's rest on an extended curve.", "HSE06": 0.0, "DD-r²SCAN": 0.0}, {"member": "O_i in β-Ga₂O₃", "note": "DD-r²SCAN's, HISS's and r²SCAN's rest on an extended curve.", "HSE06": 0.0, "DD-r²SCAN": 0.05, "HISS": 0.02, "r²SCAN": 0.08}, {"member": "O_i in hexagonal La₂O₃", "note": "+1 is never the stable charge. Its own record has further notes. HSE06's, DD-r²SCAN's and HISS's rest on an extended curve.", "HISS": 0.03}, {"member": "O_i in monoclinic ZrO₂", "note": "+1 is never the stable charge. Its own record has further notes. HSE06's, DD-r²SCAN's and r²SCAN's rest on an extended curve.", "HSE06": 0.04, "DD-r²SCAN": 0.0, "HISS": 0.02}, {"member": "O_i in wurtzite AlN", "note": "Its own record has further notes. HSE06's rests on an extended curve.", "HSE06": 0.03, "DD-r²SCAN": 0.0, "HISS": 0.0}, {"member": "O_i in Hf₀.₅Zr₀.₅O₂ in hafnia's polar orthorhombic form, with Hf and Zr in alternate (001) planes", "note": "+1 is never the stable charge. Its own record has further notes. HSE06's, DD-r²SCAN's and r²SCAN's rest on an extended curve.", "HSE06": 0.02, "DD-r²SCAN": 0.0, "HISS": 0.0}, {"member": "O_i in bixbyite Y₂O₃", "note": "HSE06's, DD-r²SCAN's, HISS's and r²SCAN's rest on an extended curve.", "DD-r²SCAN": 0.0, "HISS": 0.03}, {"member": "O_i in monoclinic HfO₂", "note": "Its own record has further notes. HSE06's, DD-r²SCAN's and r²SCAN's rest on an extended curve.", "HSE06": 0.05, "DD-r²SCAN": 0.0, "HISS": 0.02}, {"member": "O_i in polar orthorhombic HfO₂", "note": "+1 is never the stable charge. Its own record has further notes. HSE06's, DD-r²SCAN's and r²SCAN's rest on an extended curve.", "HSE06": 0.03, "DD-r²SCAN": 0.0, "HISS": 0.0}, {"member": "O_i in rock-salt MgO", "note": "HSE06's, DD-r²SCAN's, HISS's and r²SCAN's rest on an extended curve.", "HSE06": 0.08, "DD-r²SCAN": 0.0, "HISS": 0.05}, {"member": "O_i in α-quartz SiO₂", "note": "Its own record has further notes. HSE06's and r²SCAN's rest on an extended curve.", "HSE06": 0.05, "HISS": 0.0}, {"member": "O_i in α-Al₂O₃", "note": "Its own record has further notes. HSE06's, DD-r²SCAN's, HISS's and r²SCAN's rest on an extended curve.", "HSE06": 0.03, "DD-r²SCAN": 0.03, "HISS": 0.0}]}]}